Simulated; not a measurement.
{"material": "amorphous Si₆₇B₃₃ oxynitride with 14% N", "nominal_atomic_percent": {"B": 12.15, "N": 8.84, "O": 54.32, "Si": 24.68}, "how_its_cells_were_made": "The learned potential PET-MAD-S 1.6 cooled 6 melts of about 101 atoms (starting temperature 4100 to 4500 K) at 110 to 120 K/ps, with its pressure corrected to DFT's, to 45% of their starting temperature, and then to 300 K in a few ps. VASP, in r²SCAN+rVV10 without spin, then relaxed each glass's atoms and volume at 0 K. Springs kept the hot anions from pairing. So fast a quench leaves more disorder than a real glass has, and the composition may really crystallise or unmix.", "caution": "Some of these results are doubtful; see the notes after them.", "cell": "Number 6 of 6. One cell's values scatter about the glass's.", "atoms_in_the_cell": {"B": 13, "N": 9, "O": 56, "Si": 25}, "structure": {"method": "A learned potential's quench, last relaxed in r²SCAN+rVV10 by our DFT code.", "cubic_cell_side_angstrom": 11.348, "positions_angstrom": {"B": [[7.8, 10.62, 8.74], [4.71, 7.33, 2.22], [0.41, 3.84, 9.31], [5.33, 9.44, 5.3], [2.69, 1.32, 0.94], [7.71, 5.03, 7.68], [5.27, 3.56, 10.99], [0.09, 3.14, 6.98], [3.59, 10.28, 5.35], [9.45, 1.88, 2.1], [7.78, 8.41, 4.94], [4.24, 10.48, 9.51], [4.08, 1.02, 7.96]], "N": [[3.73, 9.3, 10.13], [4.79, 6.54, 3.21], [10.92, 6.54, 6.28], [8.61, 4.84, 6.57], [8.08, 9.64, 1.24], [8.53, 3.04, 1.87], [8.13, 7.35, 5.71], [4.09, 9.08, 5.95], [7.43, 11.12, 7.64]], "O": [[8.48, 3.07, 4.49], [4.58, 6.71, 6.82], [8.24, 10.09, 9.85], [8.89, 0.63, 2.19], [11.15, 3.12, 8.33], [8.53, 8.97, 3.88], [5.35, 11.04, 10.13], [4.64, 8.19, 1.23], [8.35, 5.27, 8.91], [2.42, 2.59, 0.49], [1.91, 5.23, 0.49], [1.61, 7.69, 1.46], [10.86, 4.62, 10.01], [6.72, 0.68, 0.65], [10.94, 6.46, 0.53], [8.63, 3.07, 10.44], [1.8, 2.5, 3.45], [0.35, 7.24, 3.75], [4.15, 1.24, 3.46], [1.35, 3.46, 6.58], [3.89, 0.7, 0.69], [3.0, 1.85, 7.87], [4.1, 6.94, 10.23], [10.43, 2.84, 6.12], [6.4, 8.41, 10.68], [4.79, 10.66, 4.7], [8.75, 5.2, 0.1], [8.91, 7.76, 10.82], [6.56, 9.07, 5.15], [2.42, 10.92, 5.32], [3.81, 4.34, 7.4], [4.07, 3.92, 3.2], [1.7, 0.68, 1.65], [10.78, 2.06, 2.26], [6.4, 2.07, 3.16], [4.15, 4.3, 10.88], [0.36, 9.21, 5.47], [6.71, 4.63, 3.1], [6.43, 0.95, 5.35], [6.45, 10.95, 2.98], [6.39, 4.07, 0.28], [1.63, 9.51, 3.24], [8.78, 7.12, 1.99], [2.15, 7.22, 5.61], [2.63, 7.94, 8.01], [0.34, 0.28, 3.97], [7.84, 2.36, 6.99], [3.52, 2.67, 5.45], [3.76, 11.09, 8.4], [5.32, 1.47, 7.61], [1.73, 3.82, 9.64], [5.39, 4.77, 5.28], [6.36, 5.0, 7.73], [5.31, 2.29, 10.51], [10.61, 8.98, 2.13], [1.51, 7.36, 10.25]], "Si": [[9.33, 6.34, 6.07], [2.57, 3.98, 11.05], [0.69, 8.34, 2.63], [1.18, 6.65, 0.32], [9.02, 8.71, 2.4], [5.3, 0.85, 11.24], [5.21, 5.0, 3.68], [7.94, 3.67, 0.47], [3.34, 7.7, 6.57], [7.48, 3.22, 3.25], [5.68, 0.74, 3.9], [7.87, 9.0, 11.02], [6.76, 1.11, 6.9], [0.8, 1.37, 2.84], [1.11, 10.32, 4.55], [8.84, 3.24, 6.06], [0.54, 7.51, 5.37], [5.05, 5.19, 6.79], [4.83, 8.23, 10.95], [7.51, 11.18, 1.8], [3.37, 2.6, 3.86], [9.26, 4.49, 9.93], [2.9, 3.11, 6.86], [2.88, 7.88, 9.57], [9.38, 6.68, 0.57]]}}, "density": {"method": "The volume that VASP's r²SCAN+rVV10 gave after the learned potential's quench.", "known_error": "It was 4% from the measured density (root mean square) in 45 oxide glasses and dense films.", "g_per_cm3": 2.12}, "thermal_conductivity": {"method": "Calculated by the harmonic theory of Allen and Feldman, in r²SCAN+rVV10 without spin, by our plane-wave PAW DFT code. That relaxed the cell's atoms again at its volume, to 0.003 eV/Å, and found its force constants by perturbation theory, at 500 eV and Γ. They were interpolated to 4×4×4 wavevectors, with the long-ranged forces of the Born charges. A mode's diffusivity sums its couplings to the others by the heat flux, and we gave that sum's delta function a Gaussian's standard deviation of 1.7 meV, which is four spacings of the lower half of the modes. The modes have Bose–Einstein statistics, and the structure is frozen at every temperature. Anharmonicity, the long free paths of sound waves, any electrons' heat and a film's interfaces are left out.", "known_error": "It usually reads low, and it failed its check on films. For about 55 bulk oxide glasses at room temperature, it gave a median 0.8 of the measured value, and 0.65 to 1.1 for eight in ten. About a quarter of those were measured as diffusivities, which we multiplied by our own heat capacities. For 19 oxide and nitride films the median was 0.8 too, but that range was 0.5 to 1.6, and it predicted the changes between one laboratory's films no better than assuming none. In–Zn and In–Ga–Zn oxides read 0.45 to 0.75, and no oxide of Hf or Zr could be checked. Other temperatures are nearly unchecked, and the cold values can be much lower still, as Si₃N₄'s was at 100 K.", "cautions": ["Some of these results are doubtful; see the notes after them."], "at_300_k_w_per_m_k": 0.783, "along_x_y_and_z_at_300_k_w_per_m_k": [0.956, 0.687, 0.705], "by_temperature_w_per_m_k": {"100 K": 0.38, "150 K": 0.529, "200 K": 0.638, "250 K": 0.72, "300 K": 0.783, "400 K": 0.873, "500 K": 0.931, "600 K": 0.969}, "notes_on_the_results": {"cautions": ["In this cell, some interpolated modes away from Γ are imaginary, and are left out."]}}, "dielectric_response": {"method": "Perturbation theory in r²SCAN+rVV10 by our DFT code, on a shifted 2×2×2 mesh, with the ions' part from the harmonic modes at Γ. One soft mode can dominate that part in a cell.", "known_error": "These weren't themselves checked against measurements. In 356 oxide cells both constants were a median 2% above those of a method in VASP, whose static constant erred by about 25% against measured oxides. That one was 1.6 to 1.8 times too high for five of nine films with much La or Zr, and only 0.4 to 0.6 of the four highest measured constants, those of Nb₂O₅, SrTa₂O₆, LaLuO₃ and a bismuth borate.", "electronic_dielectric_constant": 2.31, "static_dielectric_constant": 4.11, "mean_born_charges_e": {"B": 2.16, "N": -1.85, "O": -1.64, "Si": 3.23}}, "notes_on_the_results": {"caution": ["In this cell, as last relaxed in r²SCAN+rVV10 by our DFT code, boron has only two neighbours within 2 Å at 2 of 13 sites. The learned potential's fast quench often leaves such atoms, which a real glass needn't have. In r²SCAN+rVV10, cells with them typically have a harmonic mode at 1,800 to 2,100 cm⁻¹, which cells without them lack."]}, "run_times": ["r²SCAN+rVV10 relaxation, perturbation theory with a field and Allen–Feldman sums in our DFT code (103 atoms): 414 s on 16 vCPUs (AMD EPYC)."]}